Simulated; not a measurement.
{"formula": "Ti4TaB6", "space_group": "Cmmm", "property": "Bader charges", "method": {"name": "r²SCAN, with Bader's analysis of the density", "program": "our DFT code", "known_error": "In our tests on over 100 crystals, our DFT code's and VASP's mean charges of an element differed by 0.01 e in the median, and by about 0.3 e at most, in perchlorates, where our DFT code's match a calculation with all the electrons."}, "notes": ["Sites are numbered by element in the order of the structure's list, and are given only where an element's atoms differ by 0.05 e or more.", "A Bader charge is not an oxidation state: in a salt it's usually smaller, and in an alloy it also counts how the atoms share the space.", "Our own script averages the atoms' charges, and gives any maximum of the density on a bond between two like atoms of a non-metal or metalloid to those atoms.", "Electrons between the atoms, as in an electride, count as an atom's unless the density has a maximum there.", "The values leave out spin–orbit coupling."], "values": {"mean_charges_e": {"Ti": 1.31, "Ta": 1.57, "B": -1.13}, "charges_of_unlike_sites_e": {"Ti1": 1.28, "Ti2": 1.34, "B1": -1.31, "B2": -1.17, "B3": -0.92}, "mean_basin_volumes_Å3": {"Ti": 9.7, "Ta": 11.4, "B": 10.2}}, "structure": {"cell": {"a": 3.05, "b": 22.283, "c": 3.278}, "sites": [["Ti", "4i", 0, 0.3848, 0], ["Ti", "4j", 0, 0.1949, 0.5], ["Ta", "2a", 0, 0, 0], ["B", "4i", 0, 0.2719, 0], ["B", "4j", 0, 0.0832, 0.5], ["B", "4j", 0, 0.4591, 0.5]], "relaxed_in": "r²SCAN", "starting_structure": "a calculated one from the Open Quantum Materials Database"}, "ground_state": {"method": "r²SCAN", "program": "our DFT code", "energy_above_hull_meV_per_atom": 41, "magnetic_order": "none"}, "run_times": {"this_property": ["Our DFT code, r²SCAN single point with Bader charges (11 atoms, 960 k-points): 11 s on 16 vCPUs (AMD EPYC)."]}}